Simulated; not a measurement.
{"material": "AlN with Zn on 6.25% of the cation sites and Mo on 2.08% of the cation sites, stress-free", "wanted": "its permittivity, stiffness and piezoelectric constants", "series": ["AlN with 3n Zn on cation sites and n Mo on cation sites, in a cell of 48 formula units, stress-free: the number n changes"], "method": "Plane-wave PAW DFT in our DFT code, at 0 K, in a neutral periodic cell of 48 formula units, Al44Zn3MoN48, with a smooth cutoff centred at 570 eV (510 in HSE06). Structures were searched with the learned potential PET-MAD, and relaxed on the forces of r²SCAN+rVV10. The cations are in one fixed quasi-random arrangement. The cell's a and c are relaxed, and it keeps its hexagonal shape. Values in r²SCAN, PBEsol, LDA and HSE06 are each relaxed again in that functional, on its own lattice. Gaps are between the last filled and the first empty level on four k-points that include Γ, after a search for lower electronic states. Optical permittivities and Born charges are by perturbation theory, on k-points that our DFT code refines. The ions' harmonic response, the stiffness and the Berry phases are by finite differences on the k-point (¼, ¼, ¼), and in HSE06 on those four points.", "definitions": "Permittivities are relative and at fixed strain, stiffnesses are at fixed field, and piezoelectric constants are the proper ones. All are those of one domain, with no part from moving walls, hopping defects or a change of phase. Axis 3 is c, from a cation to the anion that it bonds along c, and the tensors are averaged about it. d33f = e33/C33 and e31f = e31 − e33·C13/C33 are a clamped film's, kt² = e33²/(e33² + ε₀·ε33·C33), and the sound speed is the longitudinal one at open circuit. The effective polar frequency is that at which one vibration with all the Born charges' strength would give the ions' part of the permittivity. The shifts are means along axis 3, for a field or a strain along it, and linearity is tested only there. Coordinations are Hoppe's effective ones.", "known_errors": ["Mean errors of r²SCAN+rVV10 against measurements at room temperature, with marks that were set beforehand: undoped wurtzites' stiffness, 5% on 15 values (mark 10%); undoped wurtzites' piezoelectric constants, 17% on 6 values (mark 20%); undoped wurtzites' static permittivity, 8% on 5 values (mark 15%); AlScN's stiffness, 5% on 14 values (mark 10%) and 8% on 6 changes with doping (mark 50%); AlScN's piezoelectric constants e, 10% on 11 values (mark 20%) and 22% on 2 changes with doping (mark 50%); AlScN's piezoelectric constants d, 13% on 7 values (mark 30%); d33 in wurtzite alloys other than AlScN, 57% on 4 values (mark 30%), which misses; their gain in d33, 37% on 6 changes with doping (mark 50%); AlN alloys' coupling, 36% on 7 values (mark 30%) and 65% on 2 changes with doping (mark 50%), which misses; AlN alloys' sound speed, 6% on 5 values (mark 7%) and 20% on 3 changes with doping (mark 50%); AlN alloys' static permittivity, 19% on 8 values (mark 20%); wurtzites' optical permittivity, 12% on 11 values (mark 10%) and 37% on 5 changes with doping (mark 50%), which misses.", "For AlN and its alloys alone, the sizes were off by these amounts: static permittivity −35 to +15% (9 values); constants e −13 to +24% (14 values); constants d −22 to +28% (9 values); coupling −4 to +94% (7 values); stiffness −16 to +14% (19 values); optical permittivity −6 to −3% (3 values).", "Most alloys' measured values are films' or resonators', and laboratories differ by up to about half, so that error may not all be the method's. Strained films, GaN's piezoelectric constants and hosts other than AlN, GaN and ZnO weren't checked against measurements.", "Against denser k-meshes, in three alloys, the semilocal permittivities, stiffnesses and e33 moved by 0.2% at most, and the shears' e by under 2%.", "In 8 polar cells VASP, along our DFT code's patterns of shifts, differed on average by 12.6% in the ions' part of ε33, 1.2% in e33 and 0.3% in C33.", "In 12 nitride alloys, the standard deviation between two or three quasi-random arrangements was 0 to 8% in e33, 1 to 12% in d33f and 0 to 5% in ε33."], "phases": {"wurtzite": {"static_permittivity_33": {"r²SCAN+rVV10": 10.39, "r²SCAN": 10.42, "PBEsol": 11.2, "LDA": 10.93, "HSE06": 10.3}, "static_permittivity_11": {"r²SCAN+rVV10": 8.39, "r²SCAN": 8.41, "PBEsol": 8.96, "LDA": 8.74, "HSE06": 8.31}, "optical_permittivity_33": {"r²SCAN+rVV10": 4.85, "r²SCAN": 4.82, "PBEsol": 5.33, "LDA": 5.25, "HSE06": 4.61}, "optical_permittivity_11": {"r²SCAN+rVV10": 4.52, "r²SCAN": 4.5, "PBEsol": 4.93, "LDA": 4.84, "HSE06": 4.37}, "e33_C_per_m2": {"r²SCAN+rVV10": 1.55, "r²SCAN": 1.48, "PBEsol": 1.64, "LDA": 1.73, "HSE06": 1.51}, "e31_C_per_m2": {"r²SCAN+rVV10": -0.6, "r²SCAN": -0.58, "PBEsol": -0.64, "LDA": -0.67, "HSE06": -0.6}, "e15_C_per_m2": {"r²SCAN+rVV10": -0.3, "r²SCAN": -0.28, "PBEsol": -0.32, "LDA": -0.34, "HSE06": -0.3}, "d33_pm_per_V": {"r²SCAN+rVV10": 5.8, "r²SCAN": 5.6, "PBEsol": 6.9, "LDA": 7.0, "HSE06": 5.8}, "d31_pm_per_V": {"r²SCAN+rVV10": -2.3, "r²SCAN": -2.2, "PBEsol": -2.8, "LDA": -2.8, "HSE06": -2.3}, "d15_pm_per_V": {"r²SCAN+rVV10": -2.6, "r²SCAN": -2.5, "PBEsol": -3.1, "LDA": -3.2, "HSE06": -2.6}, "d33f_pm_per_V": {"r²SCAN+rVV10": 4.41, "r²SCAN": 4.23, "PBEsol": 5.07, "LDA": 5.13, "HSE06": 4.36}, "e31f_C_per_m2": {"r²SCAN+rVV10": -1.07, "r²SCAN": -1.02, "PBEsol": -1.19, "LDA": -1.25, "HSE06": -1.07}, "thickness_coupling_kt2_percent": {"r²SCAN+rVV10": 6.9, "r²SCAN": 6.4, "PBEsol": 7.7, "LDA": 8.4, "HSE06": 6.7}, "C33_GPa": {"r²SCAN+rVV10": 351, "r²SCAN": 350, "PBEsol": 322, "LDA": 337, "HSE06": 347}, "C11_GPa": {"r²SCAN+rVV10": 387, "r²SCAN": 386, "PBEsol": 359, "LDA": 377, "HSE06": 386}, "C12_GPa": {"r²SCAN+rVV10": 140, "r²SCAN": 137, "PBEsol": 135, "LDA": 144, "HSE06": 139}, "C13_GPa": {"r²SCAN+rVV10": 108, "r²SCAN": 105, "PBEsol": 107, "LDA": 114, "HSE06": 108}, "C44_GPa": {"r²SCAN+rVV10": 113, "r²SCAN": 113, "PBEsol": 102, "LDA": 107, "HSE06": 113}, "sound_speed_along_c_km_per_s": {"r²SCAN+rVV10": 10.33, "r²SCAN": 10.31, "PBEsol": 9.98, "LDA": 10.12, "HSE06": 10.27}, "gap_eV": {"r²SCAN+rVV10": 1.28, "r²SCAN": 1.29, "PBEsol": 1.12, "LDA": 1.09, "HSE06": 2.33}, "lattice_constants_A": {"r²SCAN+rVV10": [3.122, 4.992], "r²SCAN": [3.126, 4.999], "PBEsol": [3.13, 5.0], "LDA": [3.105, 4.959], "HSE06": [3.124, 4.99]}, "what_explains_them_in_r²SCAN+rVV10": {"c_over_a": 1.599, "mean_u": 0.3826, "least_and_most_buckling_of_a_column_A": [0.46, 0.62], "volume_per_cation_site_A3": 21.07, "density_g_per_cm3": 3.533, "by_element": {"Al": {"coordination": 4.0, "bond_A": 1.888, "bader_charge_e": 2.5, "born_charge_11_33_e": [2.57, 2.73], "shift_against_N_pm_per_MV_per_cm": 0.23, "shift_against_N_pm_per_percent_of_strain": 0.93}, "Zn": {"coordination": 3.9, "bond_A": 2.013, "bader_charge_e": 1.1, "born_charge_11_33_e": [1.76, 1.88], "shift_against_N_pm_per_MV_per_cm": 0.32, "shift_against_N_pm_per_percent_of_strain": 0.67}, "Mo": {"coordination": 4.0, "bond_A": 1.868, "bader_charge_e": 2.28, "born_charge_11_33_e": [3.33, 4.6], "shift_against_N_pm_per_MV_per_cm": 0.29, "shift_against_N_pm_per_percent_of_strain": 2.57}, "N": {"coordination": 3.9, "bond_A": 1.894, "bader_charge_e": -2.41, "born_charge_11_33_e": [-2.54, -2.71]}}, "effective_polar_frequency_11_33_per_cm": [651, 580], "ions'_part_of_the_permittivity_33": {"linear": 5.54, "between fields of ±1 MV/cm": 5.53}, "with_the_ions_clamped": {"e33_C_per_m2": -0.48, "C33_GPa": 461}, "ions'_part_of_e33_C_per_m2": {"linear": 2.03, "between strains of ±0.5%": 2.03}}}}, "changes": {"from": "AlN, stress-free", "the wurtzite phase's static permittivity along c": {"r²SCAN+rVV10": 1.24, "r²SCAN": 1.25, "PBEsol": 1.41, "LDA": 1.4, "HSE06": 1.15, "methods_agree_on_the_sign": "yes"}, "the wurtzite phase's e33, in C/m²": {"r²SCAN+rVV10": 0.04, "r²SCAN": 0.02, "PBEsol": 0.05, "LDA": 0.09, "HSE06": -0.02, "methods_agree_on_the_sign": "no"}, "the wurtzite phase's d33 with its plane clamped, in pm/V": {"r²SCAN+rVV10": 0.49, "r²SCAN": 0.42, "PBEsol": 0.59, "LDA": 0.7, "HSE06": 0.34, "methods_agree_on_the_sign": "yes"}, "the wurtzite phase's thickness coupling kt², in %": {"r²SCAN+rVV10": 0.1, "r²SCAN": 0.0, "PBEsol": 0.1, "LDA": 0.5, "HSE06": -0.4, "methods_agree_on_the_sign": "no"}, "the wurtzite phase's C33, in GPa": {"r²SCAN+rVV10": -33, "r²SCAN": -34, "PBEsol": -32, "LDA": -34, "HSE06": -34, "methods_agree_on_the_sign": "yes"}}, "r²SCAN+rVV10_structure_of_the_wurtzite_phase": {"cell_A": [[9.366, 0.0, 0.0], [0.0, 10.814, 0.0], [0.0, 0.0, 9.984]], "fractional_positions": {"Al": "0.9996 0.9997 0.0013; 0.1654 0.2494 0.0023; 0.0008 0.1655 0.2513; 0.1646 0.4157 0.2516; 0.0001 0.9987 0.4988; 0.1659 0.2499 0.4982; 0.0000 0.1649 0.7496; 0.1590 0.4135 0.7525; 0.9998 0.5016 0.0018; 0.1651 0.7506 0.0022; 0.9996 0.6678 0.2506; 0.1659 0.9158 0.2507; 0.9995 0.5007 0.4982; 0.1659 0.7515 0.4976; 0.0006 0.6679 0.7505; 0.1659 0.9168 0.7508; 0.3329 0.9981 0.0003; 0.5002 0.2423 0.0047; 0.3309 0.1655 0.2512; 0.5011 0.4155 0.2515; 0.4999 0.2472 0.4883; 0.3247 0.1611 0.7532; 0.3267 0.5040 0.0041; 0.5003 0.7512 0.0021; 0.3342 0.6699 0.2511; 0.4996 0.9160 0.2509; 0.5008 0.7521 0.4991; 0.3324 0.6766 0.7523; 0.4992 0.9186 0.7513; 0.6675 0.9981 0.0016; 0.8344 0.2493 0.0024; 0.6680 0.1650 0.2502; 0.8337 0.4155 0.2499; 0.6672 0.9976 0.4983; 0.8340 0.2492 0.4981; 0.6736 0.1614 0.7519; 0.8406 0.4135 0.7520; 0.6747 0.5042 0.0045; 0.8351 0.7516 0.0019; 0.8345 0.9164 0.2506; 0.6696 0.5011 0.4891; 0.8343 0.7508 0.4995; 0.6678 0.6761 0.7497; 0.8349 0.9173 0.7499", "Zn": "0.3329 0.9978 0.4997; 0.3307 0.5018 0.4849; 0.6663 0.6691 0.2527", "Mo": "0.4996 0.4161 0.7449", "N": "0.0002 0.0017 0.1900; 0.1655 0.2502 0.1901; 0.9991 0.1657 0.4420; 0.1552 0.4123 0.4390; 0.0000 0.0005 0.6910; 0.1661 0.2505 0.6916; 0.9997 0.1671 0.9398; 0.1662 0.4166 0.9412; 0.9992 0.4999 0.1903; 0.1663 0.7485 0.1900; 0.9992 0.6654 0.4417; 0.1554 0.9125 0.4370; 0.9997 0.5006 0.6909; 0.1658 0.7499 0.6906; 0.0003 0.6659 0.9397; 0.1650 0.9159 0.9419; 0.3322 0.0009 0.1901; 0.4997 0.2486 0.1911; 0.3321 0.1765 0.4379; 0.5108 0.4119 0.4424; 0.3325 0.9994 0.7043; 0.4986 0.2489 0.6926; 0.3330 0.1683 0.9420; 0.5003 0.4156 0.9347; 0.3338 0.4989 0.1918; 0.4908 0.7547 0.1861; 0.3337 0.6770 0.4394; 0.5107 0.9130 0.4375; 0.3350 0.4996 0.7059; 0.4992 0.7516 0.6930; 0.3328 0.6666 0.9401; 0.5016 0.9172 0.9413; 0.6677 0.0006 0.1901; 0.8345 0.2486 0.1917; 0.6680 0.1653 0.4417; 0.8338 0.4157 0.4419; 0.6671 0.9999 0.6908; 0.8328 0.2502 0.6906; 0.6670 0.1670 0.9404; 0.8342 0.4161 0.9397; 0.6664 0.4889 0.1873; 0.8432 0.7551 0.1875; 0.6680 0.6661 0.4577; 0.8337 0.9168 0.4416; 0.6665 0.4999 0.6946; 0.8358 0.7513 0.6921; 0.6673 0.6665 0.9390; 0.8335 0.9176 0.9394"}}, "run_times": ["one phase's search with PET-MAD, and its r²SCAN+rVV10 relaxations in our DFT code, 2 runs (96 atoms): 151 to 376 s each on 8 vCPUs (Intel Xeon).", "r²SCAN+rVV10 relaxations and responses to fields and strains, for 1 phase, in our DFT code (96 atoms): 1,203 s on 16 vCPUs (Intel Xeon).", "the phases relaxed again in r²SCAN, in our DFT code, with steps from PET-MAD (96 atoms): 68 s on 8 vCPUs (Intel Xeon).", "r²SCAN relaxations and responses to fields and strains, for 1 phase, in our DFT code (96 atoms): 451 s on 16 vCPUs (AMD EPYC).", "the phases relaxed again in PBEsol, in our DFT code, with steps from PET-MAD (96 atoms): 98 s on 8 vCPUs (Intel Xeon).", "PBEsol relaxations and responses to fields and strains, for 1 phase, in our DFT code (96 atoms): 385 s on 16 vCPUs (AMD EPYC).", "the phases relaxed again in LDA, in our DFT code, with steps from PET-MAD (96 atoms): 52 s on 8 vCPUs (Intel Xeon).", "LDA relaxations and responses to fields and strains, for 1 phase, in our DFT code (96 atoms): 373 s on 16 vCPUs (AMD EPYC).", "HSE06 relaxations and responses to fields and strains, for 1 phase, in our DFT code (96 atoms): 5,386 s on 16 vCPUs (Intel Xeon)."]}